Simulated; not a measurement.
{"formula": "Mg3RhCu2", "space_group": "P-3m1", "property": "optical response and colour of a metal", "method": {"name": "r²SCAN", "program": "dft", "known_error": "In our tests on 21 metals, its reflectance near 633 nm missed the measured one by 4 percentage points in the median, but by 19 to 28 in copper, TiN and AuAl₂, and in an earlier test by 38 in VN."}, "notes": ["The spectrum is that of independent particles, without local fields or spin–orbit coupling. The free electrons' damping isn't calculated, but taken as 0.1 eV. The transitions between bands are smeared by 0.1 eV, and their lifetimes, which would smooth peaks and dips, are left out.", "A reflectance is a flat surface's at normal incidence, and the colour is that of its mirror reflection in daylight. They and ε are means over polarisations. The film is free-standing and has that mean ε, and the sunlight is AM1.5G. The sphere is far smaller than the wavelength, and a value for a range is a mean over photon energy. The dip is the lowest clear local minimum from 390 to 750 nm, and its place is only rough.", "r²SCAN puts the filled d bands of Cu too high, so any transitions from them begin too low, in a true metal by some tenths of an eV.", "The lowest plasmon is taken as the first energy at which ε₁ rises through zero with an ε₂ under 2, or under 5 if that zero is sharp. The strongest peak of energy loss can lie far higher. Over 8 eV ε₁ often grazes zero, so the plasmon can be many eV wide, and another zero could have counted. Its energy hasn't been tested against measurement."], "values": {"unscreened_plasma_energy_of_free_electrons_eV": 6.86, "least_unscreened_plasma_energy_over_polarisations_eV": 6.78, "polarisation_of_plasmon_and_onset": "none, as they are those of the mean ε", "lowest_plasmon_eV": 14.17, "interband_onset_eV": null, "reflectance_percent": {"450 nm": 64, "550 nm": 65, "633 nm": 58, "650 nm": 60}, "permittivity_at_633_nm": {"ε1": -5.9, "ε2": 13}, "dip_in_reflectance": {"wavelength_nm": 620, "reflectance_percent": 58}, "interband_ε2": {"0.5 eV": 66, "0.75 eV": 47, "1 eV": 21, "1.25 eV": 11, "1.5 eV": 9.5, "2 eV": 14, "3 eV": 7.2, "5 eV": 3.5}, "plasmonic_quality_−ε1/ε2_at_633_nm": 0.44, "colour_CIELAB": {"L*": 84, "a*": -5, "b*": 0, "C*": 5}, "sunlight_absorbed_by_an_opaque_piece_percent": 26, "daylight_through_a_10_nm_film_percent": 27, "width_of_hyperbolic_range_eV": 0.0, "absorption_of_a_small_sphere_in_water_um2_per_um3": {"400 to 700 nm": 21, "700 to 1350 nm": 3.8}, "mean_interband_ε2_from_800_to_2500_nm": 28}, "structure": {"cell": {"a": 4.386, "c": 5.397}, "sites": [["Mg", "1a", 0, 0, 0], ["Mg", "2d", "1/3", "2/3", 0.3323], ["Rh", "1b", 0, 0, 0.5], ["Cu", "2d", "1/3", "2/3", 0.8219]], "relaxed_in": "r²SCAN", "starting_structure": "a calculated one from the Alexandria database"}, "ground_state": {"method": "r²SCAN", "program": "dft", "energy_above_hull_meV_per_atom": 60, "magnetic_order": "none"}, "notes_on_the_results": {"notes": ["The free electrons' plasma energy is 6.86 eV (6.8 across c and 7.0 along c). With the transitions between bands, the lowest plasmon lies at 14.17 eV, where the mean ε₁ rises through zero and ε₂, with the free electrons' part, is 0.80.", "Up to 8 eV, the mean ε₂ of the transitions between bands has a local peak of 16 at 2.2 eV. It is already over 1 at 0.3 eV, the lowest energy that is looked at, so no onset is given. A clear window, in which it stays under 1 just above the plasmon, is looked for only where the plasmon lies under 5 eV.", "Between 0.5 and 5 eV, a small sphere of it in water absorbs with its most prominent peak at 4.83 eV, where its cross-section for each volume is 135 μm² per μm³ and ε is −2.6 + 3.4i for the polarisation that absorbs most. The sphere's plasmon needs ε₁ near −3.5 and a small ε₂."]}, "run_times": {"this_property": ["r²SCAN single point with independent-particle optics (6 atoms, 800 k-points, 78 bands, k·p interpolation between the k-points): 65 s on 4 vCPUs (Intel Xeon)."]}}